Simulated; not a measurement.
{"step": "dmap* + NH3* → Hdmap* + NH2*", "abbreviations": {"Hdmap": "1-dimethylamino-2-propanol, C5H13NO", "dmap": "1-dimethylamino-2-propoxide, C5H12NO"}, "face": "Cu(111)", "about": "Part of a network of reactions for the thermal atomic layer deposition of Cu on itself. The slab was cut from the crystal at rev-vdW-DF2's lattice (a = 3.608 Å), and is 6.2 Å thick, with its lowest 50% of atoms held. In rev-vdW-DF2's tests of this slab with Cl, CO and an adatom, a finer k-mesh than the energies' moved an energy of adsorption by up to 0.02 eV (1.4%), a wider cell (where the site was the same) by 0.03 eV (2.2%), and more held layers by 0.04 eV (3.0%), where the percentages are of those energies' mean size.", "method": "Plane-wave PAW DFT in our DFT code. rev-vdW-DF2 made the structures and vibrations, from starts that learned potentials proposed, and r²SCAN+rVV10, optB88-vdW and RPBE are single points on those structures. optB88-vdW is close kin to rev-vdW-DF2, so their agreement shows little, and RPBE has no dispersion, so it binds large fragments too weakly. A star marks what is adsorbed. Each fragment is alone in its cell on a clean face, where a film that grows is crowded and rough. Energies are electronic, with no zero-point energy unless they say so. The slab is Cu64, with its lowest 32 atoms held, in a cell of 0.90 nm² by 25 Å, with a dipole correction. Its k-mesh is 2×2 shifted for structures and 4×4 shifted for energies, which are extrapolated from a Gaussian smearing of 0.2 eV. Each energy had a search for lower electronic states. rev-vdW-DF2's also tested for a magnet, and the other methods have spin only where it found one. Wavenumbers are with the slab held still, so by the reduced mass the stretch of a bond to one of its atoms is too low, by up to about half where that atom is much the lighter. Reactants and products are each at their lowest found, and apart, from runs that aren't among those timed here. Atoms count as bonded within 1.22 times the sum of their covalent radii plus 0.1 Å, and hollows of different stacking aren't told apart.", "search": "The learned potential PET-MAD began 18 scans and 40 guesses with the bonds half made, and refined the lowest, which it also tried at 24 other places. Another learned potential climbed from 32 copies of the lowest tops. DFT tried 2 of the lowest paths, and a lower one may exist. Moves between sites and conformers are taken to be faster than the step. One calculator jumped between all these structures, which is the likely cause of any warning on its trajectory's energy.", "known_errors": ["Against 15 barriers of small molecules on Ru, Rh, Ir and NiAl, derived from measurements (three are those of functionals that match molecular beams, one of them RPBE), the mean absolute error was 0.41 eV (46% of the mean size) in rev-vdW-DF2, 0.50 (55%) in r²SCAN+rVV10, 0.35 (39%) in optB88-vdW and 0.16 (18%) in RPBE. On average rev-vdW-DF2 put the 7 from the gas 0.56 eV (77%) too low, the 5 splittings on the surface 0.29 eV (31%) too low and the 3 recombinations 0.28 eV (22%) too high. In rev-vdW-DF2, 29 differences between them of over 0.2 eV (0.87 on average) were 58% off, and 86% had the right sign. So rev-vdW-DF2 missed our pass mark (0.2 eV and 25%, with differences under 50% off and 85% right in sign). RPBE met it. Trends between faces are barely tested. No measured case had a halogen, a precursor or a large ligand, or was on Mo or a silicide.", "A random 162 steps were searched again on PET-MAD alone, about three times as hard and from another seed. In rev-vdW-DF2 its top was over 0.1 eV lower (about 14% of a typical barrier) in 24, and that much higher in 11. Only 10 of the lower ones were converged saddles that lead to the products, and those were at most 0.5 eV lower.", "As a test of the program alone, VASP made r²SCAN+rVV10 single points on the same structures for 1099 steps of smaller fragments without spin. Its barriers differed from our DFT code's by a mean 0.004 eV (0.6% of their mean size), and by at most 0.03."], "outcome": "The top is a saddle that was converged on DFT's forces, with a negative curvature along its mode. DFT relaxations from its two sides gave the structures before and after it. Those could stop at 0.05 eV/Å, so either may be a shelf and no true minimum.", "top_above_the_reactants_eV": {"rev-vdW-DF2": 0.91, "r²SCAN+rVV10": 1.03, "optB88-vdW": 0.9, "RPBE": 0.85, "range": "0.18 eV, 20% of their mean size (0.13 eV without RPBE)"}, "reaction_energy_eV": {"rev-vdW-DF2": 0.84, "r²SCAN+rVV10": 1.0, "optB88-vdW": 0.84, "RPBE": 0.59, "range": "0.41 eV, 50% of their mean size (0.16 eV without RPBE)", "signs": "agree"}, "rates": {"about": "By transition-state theory, at kT/h over the highest in free energy of the top and the two sides, with no tunnelling, diffusion or count of equivalent paths. Where two fragments meet, a constant is per site, and is to be multiplied by both coverages. The adsorbate's atoms vibrate harmonically on a rigid slab, with imaginary modes and those under 50 cm⁻¹ raised to that, which understates the entropy of what is loosely bound.", "°C": [200, 300, 400], "forward": {"rev-vdW-DF2_zero_point_change_to_the_top_eV": -0.08, "rev-vdW-DF2_prefactor_over_the_top_at_300_°C_per_s": "7.8e+11", "log10_rate_constant_per_s": {"rev-vdW-DF2": [3.1, 4.6, 5.7], "r²SCAN+rVV10": [1.8, 3.6, 4.8], "optB88-vdW": [3.2, 4.7, 5.8], "RPBE": [3.7, 5.1, 6.1], "range": [1.9, 1.5, 1.3], "range_without_RPBE": [1.4, 1.1, 1.0]}}, "backward": {"rev-vdW-DF2_zero_point_change_to_the_top_eV": -0.03, "rev-vdW-DF2_prefactor_over_the_top_at_300_°C_per_s": "9.0e+11", "log10_rate_constant_per_s": {"rev-vdW-DF2": [11.6, 11.6, 11.7], "r²SCAN+rVV10": [12.0, 12.0, 12.0], "optB88-vdW": [11.7, 11.7, 11.7], "RPBE": [9.6, 10.0, 10.2], "range": [2.4, 2.0, 1.8], "range_without_RPBE": [0.4, 0.4, 0.3]}}}, "in_rev-vdW-DF2": {"apart": {"dmap*": "O to 3 Cu; N to 1 Cu", "NH3*": "N to 1 Cu", "Hdmap*": "N to 1 Cu", "NH2*": "N to 2 Cu"}, "along_the_path": {"before": {"eV_against_the_top_on_the_structures_mesh": -0.47, "parting_N20–H23_Å": 1.06, "forming_O7–H23_Å": 1.64, "bonded": "O to 1 Cu; N to 1 Cu (×2)"}, "top": {"eV_against_the_top_on_the_structures_mesh": 0.0, "parting_N20–H23_Å": 1.63, "forming_O7–H23_Å": 1.04, "bonded": "O to 1 Cu; N to 1 Cu"}, "after": {"eV_against_the_top_on_the_structures_mesh": -0.02, "parting_N20–H23_Å": 1.89, "forming_O7–H23_Å": 1.0, "bonded": "O to 1 Cu; N to 2 Cu"}}, "at_the_top": {"bonds_to_the_slab_Å": {"O7–Cu(s)": [2.09], "N20–Cu(s)": [2.03]}, "own_bonds_Å": {"C1–C5": 1.52, "C5–O7": 1.43, "C5–C8": 1.52, "C8–N11": 1.48, "N11–C12": 1.47, "N11–C16": 1.47}, "bader_charge_e": -0.48, "bader_charges_e": {"C1": 0.01, "C5": 0.51, "O7": -1.12, "C8": 0.3, "N11": -0.93, "C12": 0.3, "C16": 0.3, "N20": -1.14}, "work_function_eV": {"clean": 5.02, "with_it": 3.4}, "d_band_centre_of_the_bonded_atoms_when_clean_eV": -2.44, "largest_move_of_a_slab_atom_Å": 0.21, "wavenumbers_cm-1": "109i 53 56 76 91 108 146 181 184 199 227 262 298 316 332 345 378 419 431 443 483 536 573 608 810 840 901 922 998 1012 1050 1061 1071 1079 1125 1147 1173 1226 1257 1298 1317 1350 1359 1377 1401 1410 1412 1419 1428 1434 1437 1446 1449 1484 2310 2843 2848 2859 2876 2898 2919 2946 2976 2984 2992 3008 3032 3316 3422", "structure_Å": "C1 0.00 0.00 3.61; H2 0.57 0.47 2.79; H3 0.59 0.07 4.54; H4 -0.93 0.57 3.75; C5 -0.32 -1.45 3.26; H6 -0.93 -1.89 4.08; O7 -1.08 -1.55 2.06; C8 0.97 -2.25 3.13; H9 1.42 -2.31 4.15; H10 1.69 -1.71 2.48; N11 0.84 -3.62 2.58; C12 2.08 -4.35 2.92; H13 2.06 -5.35 2.46; H14 2.95 -3.81 2.51; H15 2.19 -4.44 4.02; C16 -0.30 -4.36 3.15; H17 -0.23 -4.41 4.26; H18 -1.24 -3.88 2.86; H19 -0.29 -5.38 2.75; N20 -3.47 -0.45 1.83; H21 -3.25 0.49 2.18; H22 -4.27 -0.79 2.37; H23 -2.04 -1.14 2.14; Cu(s) -0.52 -1.35 0.06; Cu(s) -3.16 -1.34 0.03"}}, "run_times": ["a search for a fragment's poses with the learned potential PET-MAD (83 atoms): 927 s on 16 vCPUs (Intel Xeon).", "a search for a step's saddles with the learned potential PET-MAD (87 atoms): 1,129 s on 16 vCPUs (AMD EPYC).", "rev-vdW-DF2 search for a saddle and its ends in our DFT code, with the learned potential PET-MAD choosing the steps (87 atoms): 601 s on 16 vCPUs (AMD EPYC).", "rev-vdW-DF2 relaxation of a slab in our DFT code (64 atoms): 33 s on 16 vCPUs (AMD EPYC).", "rev-vdW-DF2 single point on a slab in our DFT code, with a search for lower electronic states, 3 runs (64 to 87 atoms): 22 to 387 s each on 16 vCPUs (AMD EPYC).", "r²SCAN+rVV10 single point on a slab in our DFT code, with a search for lower electronic states, 2 runs (64 to 87 atoms): 210 to 367 s each on 16 vCPUs (AMD EPYC, Intel Xeon).", "optB88-vdW single point on a slab in our DFT code, with a search for lower electronic states, 2 runs (64 to 87 atoms): 73 to 86 s each on 16 vCPUs (AMD EPYC, Intel Xeon).", "RPBE single point on a slab in our DFT code, with a search for lower electronic states, 2 runs (64 to 87 atoms): 44 to 50 s each on 16 vCPUs (AMD EPYC).", "searches for saddles and their ends with a learned potential, and not DFT (87 atoms): 28 s on one shared H100.", "rev-vdW-DF2 force constants of an adsorbate by finite differences in our DFT code, 4 runs (87 atoms): 382 to 1,822 s each on 16 vCPUs (AMD EPYC, Intel Xeon)."]}